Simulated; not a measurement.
{"formula": "Ni2HfAl", "space_group": "Fm-3m", "property": "formation and cohesive energy", "units": {"formation energy": "eV per atom", "cohesive energy": "eV per atom"}, "notes": ["These energies are for 0 K, without zero-point motion, and without spin–orbit coupling unless their method names it.", "The starting structure is a calculated one from the Materials Project, with 4 atoms in the primitive cell.", "Each ground state has the lowest of a few collinear magnetic orders, which needn't be the real crystal's.", "A method without structure_from relaxed the crystal itself. Its time sums all of its runs on this crystal, with any search of magnetic orders. A method with structure_from starts from that ground state, whose runs its time leaves out, and so does one with relaxed_again_from, which then relaxes the crystal by its own method. Runs on elements and free atoms, which many crystals share, are mostly left out too. Machines differ, so like runs' times can differ severalfold. K-points are counted before symmetry."], "notes_on_several_methods": [{"methods": ["r²SCAN in our DFT code", "r²SCAN in VASP 6.6.1", "r²SCAN+rVV10", "r²SCAN+rVV10, corrected for spin–orbit coupling", "r²SCAN, corrected for spin–orbit coupling"], "note": "In tests, the formation energies of hafnium's oxides and nitrides differed by up to 0.07 eV per atom between programs that used the same functional."}, {"methods": ["B3LYP", "HSE06", "HSE06+D3", "HSEsol", "PBE0", "r²SCAN0", "r²SCANh", "HSE06, corrected for spin–orbit coupling"], "note": "Elemental Ni's magnetic order and energy are in doubt, since its d orbitals have several states. In our tests in HSE06, a ferromagnet of lower symmetry lay 0.05 eV per atom below the cubic one that was compared."}], "calculated": {"learned potentials": [{"method": "MACE-MPA-0 (a learned potential that was trained on PBE), at its own relaxed structure and not DFT's", "program": "UPET 0.3.1; MACE 0.3.16; ASE 3.30", "values": {"formation energy": -0.633}, "vCPU_hours": 0.74, "longest_run": "The learned potentials MACE-MPA-0, PET-MAD, PET-OMat and PET-OMATPES, relaxation in each (29 atoms): 50 s on 4 vCPUs (AMD EPYC)", "time_is_shared_with": ["PET-OMATPES", "PET-OMat"]}, {"method": "PET-OMat (a learned potential that was trained on PBE), at its own relaxed structure and not DFT's", "program": "UPET 0.3.1; MACE 0.3.16; ASE 3.30", "values": {"formation energy": -0.638}, "vCPU_hours": 0.74, "longest_run": "The learned potentials MACE-MPA-0, PET-MAD, PET-OMat and PET-OMATPES, relaxation in each (29 atoms): 50 s on 4 vCPUs (AMD EPYC)", "time_is_shared_with": ["PET-OMATPES", "MACE-MPA-0"]}, {"method": "PET-OMATPES (a learned potential that was trained on r²SCAN), at its own relaxed structure and not DFT's", "program": "UPET 0.3.1; MACE 0.3.16; ASE 3.30", "values": {"formation energy": -0.642}, "vCPU_hours": 0.74, "longest_run": "The learned potentials MACE-MPA-0, PET-MAD, PET-OMat and PET-OMATPES, relaxation in each (29 atoms): 50 s on 4 vCPUs (AMD EPYC)", "time_is_shared_with": ["PET-OMat", "MACE-MPA-0"]}], "the local density approximation": [{"method": "LDA", "program": "our DFT code", "notes": ["Its PAW files were made for PBE, and in tests two programs' LDA formation energies typically differed by 0.01 eV per atom, and by 0.02 in oxides."], "values": {"formation energy": -0.662}, "magnetic_order": "none", "vCPU_hours": 0.092, "longest_run": "Our DFT code, LDA single point (8 atoms, 432 k-points, spin-polarised, light settings): 8 s on 4 vCPUs (AMD EPYC)"}], "GGAs": [{"method": "AM05", "program": "VASP 6.6.1", "values": {"formation energy": -0.645}, "magnetic_order": "none"}, {"method": "BLYP", "program": "our DFT code", "values": {"formation energy": -0.631}, "magnetic_order": "none", "vCPU_hours": 0.088, "longest_run": "Our DFT code, BLYP relaxation (4 atoms, 15×15×15 k-mesh, 4 steps): 7 s on 4 vCPUs (AMD EPYC)"}, {"method": "PBE", "program": "VASP 6.6.1", "values": {"formation energy": -0.633}, "magnetic_order": "none"}, {"method": "PBE", "program": "our DFT code", "values": {"formation energy": -0.625}, "magnetic_order": "none", "vCPU_hours": 0.088, "longest_run": "Our DFT code, PBE relaxation (4 atoms, 16×16×16 k-mesh, 4 steps): 7 s on 4 vCPUs (AMD EPYC)"}, {"method": "PBEsol", "program": "our DFT code", "values": {"formation energy": -0.639}, "magnetic_order": "none", "vCPU_hours": 0.083, "longest_run": "Our DFT code, PBEsol relaxation (4 atoms, 16×16×16 k-mesh, 4 steps): 7 s on 4 vCPUs (AMD EPYC)"}, {"method": "PBEsol", "program": "VASP 6.6.1", "values": {"formation energy": -0.648}, "magnetic_order": "none"}, {"method": "revPBE", "program": "our DFT code", "values": {"formation energy": -0.615}, "magnetic_order": "none", "vCPU_hours": 0.087, "longest_run": "Our DFT code, revPBE relaxation (4 atoms, 15×15×15 k-mesh, 4 steps): 7 s on 4 vCPUs (AMD EPYC)"}, {"method": "RPBE", "program": "our DFT code", "values": {"formation energy": -0.611}, "magnetic_order": "none", "vCPU_hours": 0.09, "longest_run": "Our DFT code, RPBE relaxation (4 atoms, 15×15×15 k-mesh, 4 steps): 7 s on 4 vCPUs (AMD EPYC)"}], "GGAs with dispersion forces": [{"method": "BEEF-vdW", "program": "VASP 6.6.1", "values": {"formation energy": -0.633}, "magnetic_order": "none"}, {"method": "optB86b-vdW", "program": "VASP 6.6.1", "values": {"formation energy": -0.646}, "magnetic_order": "none"}, {"method": "optB88-vdW", "program": "VASP 6.6.1", "values": {"formation energy": -0.65}, "magnetic_order": "none"}, {"method": "PBE+D3", "program": "our DFT code", "values": {"formation energy": -0.643}, "magnetic_order": "none", "vCPU_hours": 0.098, "longest_run": "Our DFT code, PBE+D3 relaxation (4 atoms, 16×16×16 k-mesh, 4 steps): 8 s on 4 vCPUs (AMD EPYC)"}, {"method": "rev-vdW-DF2", "program": "VASP 6.6.1", "values": {"formation energy": -0.65}, "magnetic_order": "none"}, {"method": "revPBE+D3", "program": "our DFT code", "values": {"formation energy": -0.643}, "magnetic_order": "none", "vCPU_hours": 0.1, "longest_run": "Our DFT code, revPBE+D3 single point (8 atoms, 432 k-points, spin-polarised, light settings): 8 s on 4 vCPUs (AMD EPYC)"}, {"method": "rVV10", "program": "VASP 6.6.1", "values": {"formation energy": -0.624}, "magnetic_order": "none"}, {"method": "vdW-DF-cx", "program": "VASP 6.6.1", "values": {"formation energy": -0.647}, "magnetic_order": "none"}, {"method": "vdW-DF2", "program": "VASP 6.6.1", "values": {"formation energy": -0.628}, "magnetic_order": "none"}, {"method": "vdW-DF3-opt2", "program": "VASP 6.6.1", "values": {"formation energy": -0.652}, "magnetic_order": "none"}, {"method": "BEEF-vdW, with its ensemble's spread", "program": "VASP 6.6.1", "relaxed_again_from": "r²SCAN", "uncertainty_of_the_calculation": {"formation energy": 0.04}, "values": {"formation energy": -0.633}}], "meta-GGAs": [{"method": "LAK", "program": "VASP 6.6.1", "values": {"formation energy": -0.573}, "magnetic_order": "antiferromagnetic"}, {"method": "MS2", "program": "VASP 6.6.1", "values": {"formation energy": -0.594}, "magnetic_order": "none"}, {"method": "OFR2", "program": "VASP 6.6.1", "notes": ["In our tests this functional took one or more elements, which it isn't run on, to energies that seem too low by over 0.1 eV per atom. A compound could do the same."], "values": {"formation energy": -0.63}, "magnetic_order": "none"}, {"method": "revTPSS", "program": "VASP 6.6.1", "notes": ["In our tests this functional took one or more elements, which it isn't run on, to energies that seem too low by over 0.1 eV per atom. A compound could do the same."], "values": {"formation energy": -0.62}, "magnetic_order": "none"}, {"method": "r²SCAN", "program": "our DFT code", "values": {"formation energy": -0.636, "cohesive energy": 5.45}, "magnetic_order": "none", "vCPU_hours": 0.14, "longest_run": "Our DFT code, r²SCAN single point (8 atoms, 256 k-points, spin-polarised, light settings): 17 s on 4 vCPUs (AMD EPYC 7R43)"}, {"method": "r²SCAN", "program": "VASP 6.6.1", "values": {"formation energy": -0.645, "cohesive energy": 5.47}, "magnetic_order": "none"}, {"method": "r²SCAN", "program": "ABINIT 10.8.3", "values": {"formation energy": -0.648}, "magnetic_order": "none"}, {"method": "r²SCAN+D3", "program": "our DFT code", "values": {"formation energy": -0.645}, "magnetic_order": "none", "vCPU_hours": 0.11, "longest_run": "Our DFT code, r²SCAN+D3 relaxation (4 atoms, 16×16×16 k-mesh, 4 steps): 9 s on 4 vCPUs (AMD EPYC)"}, {"method": "r²SCAN+D4", "program": "our DFT code", "values": {"formation energy": -0.629}, "magnetic_order": "none", "vCPU_hours": 0.11, "longest_run": "Our DFT code, r²SCAN+D4 relaxation (4 atoms, 16×16×16 k-mesh, 4 steps): 10 s on 4 vCPUs (AMD EPYC)"}, {"method": "r²SCAN+rVV10", "program": "our DFT code", "values": {"formation energy": -0.634, "cohesive energy": 5.7}, "magnetic_order": "none", "vCPU_hours": 0.14, "longest_run": "Our DFT code, r²SCAN+rVV10 single point (8 atoms, 256 k-points, spin-polarised, light settings): 9 s on 4 vCPUs (AMD EPYC)"}, {"method": "r²SCAN-L", "program": "VASP 6.6.1", "notes": ["In our tests this functional took one or more elements, which it isn't run on, to energies that seem too low by over 0.1 eV per atom. A compound could do the same."], "values": {"formation energy": -0.61}, "magnetic_order": "none"}, {"method": "r²SCAN+rVV10, corrected for spin–orbit coupling", "program": "our DFT code", "structure_from": "r²SCAN+rVV10", "spin_orbit_shift_from": {"formation energy": "r²SCAN+rVV10+SOC in our DFT code", "cohesive energy": "r²SCAN+rVV10+SOC in our DFT code"}, "values": {"formation energy": -0.638, "cohesive energy": 5.57}, "vCPU_hours": 0.031, "longest_run": "Our DFT code, r²SCAN+rVV10+SOC single point with density of states (4 atoms, 14×14×14 k-mesh): 7 s on 16 vCPUs (AMD EPYC)"}, {"method": "r²SCAN, corrected for spin–orbit coupling", "program": "our DFT code", "structure_from": "r²SCAN", "spin_orbit_shift_from": {"formation energy": "r²SCAN+SOC in our DFT code", "cohesive energy": "r²SCAN+SOC in our DFT code"}, "values": {"formation energy": -0.639, "cohesive energy": 5.33}, "vCPU_hours": 0.019, "longest_run": "Our DFT code, r²SCAN+SOC single point with density of states (4 atoms, 14×14×14 k-mesh): 17 s on 4 vCPUs (Intel Xeon 6975P-C)"}], "hybrid functionals": [{"method": "B3LYP", "program": "our DFT code", "values": {"formation energy": -0.675}, "magnetic_order": "none", "vCPU_hours": 1.4, "longest_run": "Our DFT code, B3LYP relaxation (4 atoms, 432 k-points, 4 steps): 98 s on 16 vCPUs (AMD EPYC)"}, {"method": "HSE06", "program": "our DFT code", "values": {"formation energy": -0.636}, "magnetic_order": "ferromagnetic", "vCPU_hours": 3.3, "longest_run": "Our DFT code, HSE06 single point (4 atoms, 432 k-points, spin-polarised): 4.6 min on 16 vCPUs (Intel Xeon)", "notes_on_the_results": {"notes": ["Its formation energy is from fcc Ni (space group Fm-3m, antiferromagnetic in the lowest state that our search found in HSE06, unlike the real metal), hcp Hf (space group P6_3/mmc) and fcc Al (space group Fm-3m)."]}}, {"method": "HSE06+D3", "program": "our DFT code", "values": {"formation energy": -0.689}, "magnetic_order": "ferromagnetic", "vCPU_hours": 2.2, "longest_run": "Our DFT code, HSE06+D3 relaxation (4 atoms, 432 k-points, spin-polarised, 4 steps): 2.4 min on 16 vCPUs (AMD EPYC)"}, {"method": "HSEsol", "program": "our DFT code", "values": {"formation energy": -0.671}, "magnetic_order": "ferromagnetic", "vCPU_hours": 3.7, "longest_run": "Our DFT code, HSEsol relaxation (4 atoms, 432 k-points, spin-polarised, 4 steps): 8.3 min on 16 vCPUs (Intel Xeon)"}, {"method": "PBE0", "program": "our DFT code", "values": {"formation energy": -0.636}, "magnetic_order": "none", "vCPU_hours": 1.8, "longest_run": "Our DFT code, PBE0 single point (4 atoms, 432 k-points, spin-polarised): 3.7 min on 16 vCPUs (Intel Xeon)", "notes_on_the_results": {"notes": ["Its formation energy is from fcc Ni (space group Fm-3m, antiferromagnetic in the lowest state that our search found in PBE0, unlike the real metal), hcp Hf (space group P6_3/mmc) and fcc Al (space group Fm-3m)."]}}, {"method": "r²SCAN0", "program": "our DFT code", "values": {"formation energy": -0.566}, "magnetic_order": "none", "vCPU_hours": 1.5, "longest_run": "Our DFT code, r²SCAN0 single point (4 atoms, 432 k-points, spin-polarised): 2.1 min on 16 vCPUs (AMD EPYC)", "notes_on_the_results": {"notes": ["Its formation energy is from fcc Ni (space group Fm-3m, antiferromagnetic in the lowest state that our search found in r²SCAN0, unlike the real metal), hcp Hf (space group P6_3/mmc) and fcc Al (space group Fm-3m)."]}}, {"method": "r²SCANh", "program": "our DFT code", "values": {"formation energy": -0.645}, "magnetic_order": "none", "vCPU_hours": 1.5, "longest_run": "Our DFT code, r²SCANh relaxation (4 atoms, 432 k-points, 4 steps): 2.4 min on 16 vCPUs (AMD EPYC)"}, {"method": "HSE06, corrected for spin–orbit coupling", "program": "our DFT code", "structure_from": "HSE06", "spin_orbit_shift_from": {"formation energy": "r²SCAN+SOC in our DFT code"}, "values": {"formation energy": -0.64}, "vCPU_hours": 0.036, "longest_run": "Our DFT code, r²SCAN+SOC single point with density of states (4 atoms, 14×14×14 k-mesh): 8 s on 16 vCPUs (AMD EPYC)", "notes_on_the_results": {"notes": ["Its formation energy is from fcc Ni (space group Fm-3m, antiferromagnetic in the lowest state that our search found in HSE06, unlike the real metal), hcp Hf (space group P6_3/mmc) and fcc Al (space group Fm-3m)."]}}], "the RPA": [{"method": "RPA", "program": "VASP 6.6.1", "structure_from": "r²SCAN", "uncertainty_of_the_calculation": {"formation energy": 0.04, "cohesive energy": 0.31}, "notes": ["The RPA's orbitals, r²SCAN's and not PBEsol's, were chosen here partly because they matched measured energies and volumes slightly better, in tests that may have included this crystal."], "values": {"formation energy": -0.59, "cohesive energy": 5.11}}]}, "without_a_value": [{"methods": ["PBE+U in our DFT code"], "why": "Our set-up doesn't run it: PBE+U's Hubbard U and elements' energies were fitted to oxides, and don't hold in an alloy."}, {"methods": ["SCAN in VASP"], "why": "Our set-up doesn't run it."}, {"methods": ["AFQMC on cohesion, on r²SCAN in our DFT code"], "why": "Our set-up doesn't run it: This set-up of AFQMC has no energy for a free atom of Ni."}, {"methods": ["diffusion Monte Carlo on cohesion, on r²SCAN in our DFT code"], "why": "Our set-up doesn't run it: This tool has no energy for a free atom of Hf."}]}